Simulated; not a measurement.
{"subject": "A step of wet etching: the Si–O bond of Si(OSiH₃)F₂–OSiH₃, attacked in water by HF, with 1 further water molecule", "context": "The cluster is a free molecule that stands for one site of SiO₂, with no lattice to hold it. The etchant is met in dilute HF. Clusters and etchants are crossed systematically, so this needn't be a workable etch, and one step's rate isn't a film's etch rate.", "cluster_smiles": "F[Si:1](F)(O[SiH3])[O:2][SiH3]", "etchant_smiles": "[FH:3]", "numbered_atoms": "1 is the centre, 2 leaves it, and 3 or an atom like it attacks. Protons on N, O, S and halogens are free to move, so the names are of the starting forms.", "total_charge": 0, "method": {"search": "A learned potential (OrbMol-v2), with a correction for the solvent that we fitted to DFT, searched at random for the complexes, intermediates and saddles, with protons passing directly or by way of the other molecules. It kept only paths on which the named etchant breaks the named bond, though a water may bind the centre too, and which leave the cluster's other bonds whole. So an attack by another of the molecules, on another bond or on a capping group may be faster. Most of that search ran on a quicker network that we taught to copy the potential, which then refined the lowest. All structures are closed shells, so no path by way of radicals, or of the solid's own electrons and holes, was searched.", "structures_and_vibrations": "B3LYP-D4 in PySCF, in a C-PCM continuum of water with SMD's radii (but at least 2 Å for metals), then converged the lowest candidates, followed each saddle downhill to both its ends by relaxations in short steps, and gave the vibrations, by differences of its forces. Its basis is def2-SVP on H to F, and def2-TZVP on heavier atoms without the main groups' f functions, with diffuse functions on N, chalcogens and halogens. Every structure, vibration and energy here is from DFT or beyond. ", "energies": "Final energies are single points by PySCF, in the def2-TZVPD basis with density fitting, in SMD's continuum of water at 25 °C, with SMD18's radii for Br and I and at least 2 Å for each metal. Elements past Kr have def2's scalar-relativistic core potentials, and there is no other relativity, no spin–orbit coupling and no counterpoise correction. The second continuum is C-PCM, with 1.2 times the van der Waals radii (1.32 Å for H, and at least 2.4 Å for metals) and no surface tensions. The values in a vacuum are on the same structures. There most ions with two or more negative charges don't bind their last electrons, which only the basis holds in. CCSD(T) is a composite estimate of its basis limit in a vacuum, with ωB97M-V's solvation energy added: Hartree–Fock in quadruple zeta, MP2's correlation extrapolated from triple and quadruple zeta (both by PySCF), and Psi4's DLPNO-CCSD(T) less its local MP2 in triple zeta, with its normal cut-offs, but for a tight one on pairs and looser ones on triples. The bases are jun-cc-pV(n+d)Z for H, B to F and Al to Cl, cc-pwCVnZ for the d block, and aug-cc-pwCVnZ less its highest diffuse shell for the heavier p block, with core potentials from Cu on. The d block's outer cores and the heavier p block's d shells are correlated, and other cores are frozen. On 14 small reactions of ours, the local approximation was 0.014 eV (0.6% of their mean size) from canonical CCSD(T) on average, and at most 0.04 eV (3%), and bound every complex a little too weakly.", "charges_and_bond_orders": "Charges, Wiberg's bond orders (both in intrinsic atomic orbitals) and frontier levels are ωB97M-V's in SMD. Atoms are numbered by their lines in that point's own structure, and angles are in degrees.", "free_energies": "A free energy adds to each method's energy the zero-point and thermal terms of a rigid rotor and harmonic oscillator, with Grimme's free-rotor entropy for soft modes, at 1 mol/L. Each state is the lowest arrangement that was found for it, with no symmetry number or entropy of conformers, so values are for one bond. Changes of conformer and of hydrogen bonds, the moves of protons away from an intermediate's centre or within the reactants' and products' complexes, and a metal's uptake of water are all taken to be fast.", "barriers_and_rates": "The barrier is the largest rise in free energy along the path, from the separate reactants, their complex, or any intermediate that is reached before that rise's top. B3LYP-D4, with estimated thermal terms, judges which minima off the path are so reached. But where such a minimum seemed deep enough to raise the barrier, and its way in lay within about 30 kJ/mol of that top, ωB97M-V at 25 °C settles it for all methods. Every method's barrier is along the path that is lowest by ωB97M-V, which needn't be its own lowest. Rates are Eyring's, with no tunnelling or recrossing. The continuum is that of pure water at 25 °C at every temperature, which is a rough stand-in for a hot or concentrated bath, and its own entropy is counted in the energy. Bringing molecules together costs a gas's entropy here, so a barrier from the separate reactants probably grows too fast with temperature, by roughly 15 kJ/mol in 100 K, and these rates give no reliable activation energy."}, "known_errors": "These calculations missed their check against measurements, in every method. On 31 measured rates of molecules in water, ωB97M-V's barriers are 13 kJ/mol (17%) off on average, which is over a hundredfold in rate. It orders 49 of 53 clearly different pairs of molecules' rates rightly, but its differences are about as far off as the measured ones are large. Against 19 etch rates of Si, Ge and their compounds, each taken as one site's barrier, it's 27 kJ/mol (30%) off, and orders only 16 of 21 clear pairs rightly, so it doesn't predict selectivities. Its 22 activation energies are 30 kJ/mol (51%) too low on average. No molecule tested an oxidation, fluoride's attack on Si, or any bond of Si or Ge but Si–O, and nothing tested HfO₂, ZrO₂, a low-k film or any III–V compound but AlN. For Si–O bonds, ωB97M-V's barriers are 13 kJ/mol (19%) too high on average for four methylsiloxanes with H₃O⁺ and OH⁻, but 30 (30%) too low against six etch rates of silica. In our own tests, three new searches in place of the one, with an earlier and less thorough way of following them up, moved 102 barriers by 4 kJ/mol (6%) on average, 13 of them by over 10, and by at most 26. Converging and vibrating the structures again in a triple-zeta basis on every atom moved 21 smaller cases' barriers by 1.2 kJ/mol (1.4%) on average, and by at most 4. The forces leave out the grid's response. Adding it, on a finer grid, moved 34 structures' free energies by 0.3 kJ/mol on average (0.4% of a typical barrier), and by at most 3.", "separate_reactants": {"about": "The zero of every level is the cluster alone at 1 mol/L, and the etchant together with its waters at 1 mol/L, each in the continuum.", "cluster": {"centre": "Si2", "centre's_charge": 2.09, "centre's_neighbours": [{"atoms": "Si2–O6", "group": "O(Si), which leaves", "length_ang": 1.59, "bond_order": 0.78, "charge": -1.02, "hydrogen_bonds_accepted": 0}, {"atoms": "Si2–F1", "group": "F", "length_ang": 1.597, "bond_order": 0.64, "charge": -0.58, "hydrogen_bonds_accepted": 0, "angle_from_the_leaving_atom": 109}, {"atoms": "Si2–F3", "group": "F", "length_ang": 1.596, "bond_order": 0.64, "charge": -0.58, "hydrogen_bonds_accepted": 0, "angle_from_the_leaving_atom": 109}, {"atoms": "Si2–O4", "group": "O(Si)", "length_ang": 1.589, "bond_order": 0.78, "charge": -1.02, "hydrogen_bonds_accepted": 0, "angle_from_the_leaving_atom": 115}], "highest_filled_eV": -11.351, "lowest_empty_eV": 0.655, "imaginary_modes_counted_as_real_per_cm": ["36i"]}, "etchant_with_its_waters": {"molecules": "HF + H₂O", "highest_filled_eV": -12.33}}, "mechanism": "associative: the centre takes a new group, and the bond breaks afterwards", "lowest_path_found": [{"point": "the reactants' complex", "molecules": "Si₃H₆O₂F₂ + HF + H₂O", "free_energy_at_25_C_kJ_per_mol": {"ωB97M-V": 22.3, "PBE0-D3(BJ)": 26.0, "r²SCAN-D4": 19.7, "LC-ωPBE-D3(BJ)": 26.5, "CCSD(T)": 26.2, "ωB97M-V in C-PCM": 28.1}, "energy_without_thermal_terms_by_ωB97M-V_kJ_per_mol": -25.8, "centre": "Si2", "centre's_charge": 2.07, "centre's_neighbours": [{"atoms": "Si2–O6", "group": "O(Si), which leaves", "length_ang": 1.592, "bond_order": 0.78, "charge": -1.01, "hydrogen_bonds_accepted": 0}, {"atoms": "Si2–F1", "group": "F", "length_ang": 1.598, "bond_order": 0.64, "charge": -0.57, "hydrogen_bonds_accepted": 0, "angle_from_the_leaving_atom": 110}, {"atoms": "Si2–F3", "group": "F", "length_ang": 1.599, "bond_order": 0.64, "charge": -0.58, "hydrogen_bonds_accepted": 0, "angle_from_the_leaving_atom": 108}, {"atoms": "Si2–O4", "group": "O(Si)", "length_ang": 1.591, "bond_order": 0.78, "charge": -1.02, "hydrogen_bonds_accepted": 0, "angle_from_the_leaving_atom": 116}]}, {"point": "saddle 1", "what": "Between the two ends of its descents, Si2–F8 forms and H16 moves from F8 to O9.", "unstable_mode_per_cm": "188i", "that_mode_mostly_changes": ["Si2–F8", "F8–H16", "O9–H16"], "free_energy_at_25_C_kJ_per_mol": {"ωB97M-V": 44.8, "PBE0-D3(BJ)": 51.4, "r²SCAN-D4": 39.3, "LC-ωPBE-D3(BJ)": 50.0, "CCSD(T)": 58.6, "ωB97M-V in C-PCM": 61.9}, "energy_without_thermal_terms_by_ωB97M-V_kJ_per_mol": -9.8, "note": "By ωB97M-V, with the thermal terms, it lies under a neighbouring minimum, and so is no barrier from that side.", "centre": "Si2", "centre's_charge": 2.01, "centre's_neighbours": [{"atoms": "Si2–O6", "group": "O(Si), which leaves", "length_ang": 1.624, "bond_order": 0.73, "charge": -1.02, "hydrogen_bonds_accepted": 0}, {"atoms": "Si2–F1", "group": "F", "length_ang": 1.646, "bond_order": 0.56, "charge": -0.62, "hydrogen_bonds_accepted": 0, "angle_from_the_leaving_atom": 97}, {"atoms": "Si2–F3", "group": "F", "length_ang": 1.616, "bond_order": 0.62, "charge": -0.58, "hydrogen_bonds_accepted": 0, "angle_from_the_leaving_atom": 117}, {"atoms": "Si2–O4", "group": "O(Si)", "length_ang": 1.623, "bond_order": 0.73, "charge": -1.02, "hydrogen_bonds_accepted": 0, "angle_from_the_leaving_atom": 121}, {"atoms": "Si2–F8", "group": "F", "length_ang": 2.049, "bond_order": 0.26, "charge": -0.56, "hydrogen_bonds_accepted": 1, "angle_from_the_leaving_atom": 85}], "other_changing_bonds": [{"atoms": "F8–H16", "length_ang": 1.24, "bond_order": 0.32}, {"atoms": "O9–H16", "length_ang": 1.121, "bond_order": 0.5}]}, {"point": "intermediate 1", "what": "an adduct", "molecules": "Si₃H₆O₂F₃⁻ + H₃O⁺", "free_energy_at_25_C_kJ_per_mol": {"ωB97M-V": 46.9, "PBE0-D3(BJ)": 53.0, "r²SCAN-D4": 40.4, "LC-ωPBE-D3(BJ)": 51.6, "CCSD(T)": 57.7, "ωB97M-V in C-PCM": 63.9}, "energy_without_thermal_terms_by_ωB97M-V_kJ_per_mol": -14.8, "centre": "Si2", "centre's_charge": 2.0, "centre's_neighbours": [{"atoms": "Si2–O6", "group": "O(Si), which leaves", "length_ang": 1.706, "bond_order": 0.6, "charge": -0.95, "hydrogen_bonds_accepted": 1}, {"atoms": "Si2–F1", "group": "F", "length_ang": 1.714, "bond_order": 0.49, "charge": -0.62, "hydrogen_bonds_accepted": 0, "angle_from_the_leaving_atom": 88}, {"atoms": "Si2–F3", "group": "F", "length_ang": 1.634, "bond_order": 0.61, "charge": -0.59, "hydrogen_bonds_accepted": 0, "angle_from_the_leaving_atom": 119}, {"atoms": "Si2–O4", "group": "O(Si)", "length_ang": 1.647, "bond_order": 0.7, "charge": -1.02, "hydrogen_bonds_accepted": 0, "angle_from_the_leaving_atom": 121}, {"atoms": "Si2–F8", "group": "F", "length_ang": 1.691, "bond_order": 0.51, "charge": -0.64, "hydrogen_bonds_accepted": 0, "angle_from_the_leaving_atom": 89}]}, {"point": "saddle 2", "what": "Between the two ends of its descents, H17 moves from O9 to O6.", "unstable_mode_per_cm": "71i", "that_mode_mostly_changes": ["O9–H17", "Si2–O6"], "free_energy_at_25_C_kJ_per_mol": {"ωB97M-V": 49.6, "PBE0-D3(BJ)": 54.7, "r²SCAN-D4": 44.6, "LC-ωPBE-D3(BJ)": 53.6, "CCSD(T)": 58.4, "ωB97M-V in C-PCM": 56.1}, "energy_without_thermal_terms_by_ωB97M-V_kJ_per_mol": -7.0, "centre": "Si2", "centre's_charge": 2.03, "centre's_neighbours": [{"atoms": "Si2–O6", "group": "OH(Si), which leaves", "length_ang": 1.82, "bond_order": 0.47, "charge": -0.84, "hydrogen_bonds_accepted": 0}, {"atoms": "Si2–F1", "group": "F", "length_ang": 1.647, "bond_order": 0.6, "charge": -0.6, "hydrogen_bonds_accepted": 0, "angle_from_the_leaving_atom": 149}, {"atoms": "Si2–F3", "group": "F", "length_ang": 1.661, "bond_order": 0.55, "charge": -0.6, "hydrogen_bonds_accepted": 0, "angle_from_the_leaving_atom": 83}, {"atoms": "Si2–O4", "group": "O(Si)", "length_ang": 1.624, "bond_order": 0.71, "charge": -1.03, "hydrogen_bonds_accepted": 0, "angle_from_the_leaving_atom": 104}, {"atoms": "Si2–F8", "group": "F", "length_ang": 1.655, "bond_order": 0.56, "charge": -0.61, "hydrogen_bonds_accepted": 0, "angle_from_the_leaving_atom": 84}], "other_changing_bonds": [{"atoms": "O6–H17", "length_ang": 1.058, "bond_order": 0.58}, {"atoms": "O9–H17", "length_ang": 1.446, "bond_order": 0.23}]}, {"point": "intermediate 2", "what": "an adduct", "molecules": "Si₃H₇O₂F₃ + H₂O", "free_energy_at_25_C_kJ_per_mol": {"ωB97M-V": 31.6, "PBE0-D3(BJ)": 37.0, "r²SCAN-D4": 28.9, "LC-ωPBE-D3(BJ)": 35.6, "CCSD(T)": 38.6, "ωB97M-V in C-PCM": 35.8}, "energy_without_thermal_terms_by_ωB97M-V_kJ_per_mol": -25.7, "centre": "Si2", "centre's_charge": 2.04, "centre's_neighbours": [{"atoms": "Si2–O6", "group": "OH(Si), which leaves", "length_ang": 1.876, "bond_order": 0.41, "charge": -0.84, "hydrogen_bonds_accepted": 0}, {"atoms": "Si2–F1", "group": "F", "length_ang": 1.619, "bond_order": 0.61, "charge": -0.59, "hydrogen_bonds_accepted": 0, "angle_from_the_leaving_atom": 87}, {"atoms": "Si2–F3", "group": "F", "length_ang": 1.667, "bond_order": 0.56, "charge": -0.62, "hydrogen_bonds_accepted": 0, "angle_from_the_leaving_atom": 180}, {"atoms": "Si2–O4", "group": "O(Si)", "length_ang": 1.636, "bond_order": 0.69, "charge": -1.02, "hydrogen_bonds_accepted": 0, "angle_from_the_leaving_atom": 85}, {"atoms": "Si2–F8", "group": "F", "length_ang": 1.62, "bond_order": 0.61, "charge": -0.59, "hydrogen_bonds_accepted": 0, "angle_from_the_leaving_atom": 87}]}, {"point": "saddle 3", "what": "Between the two ends of its descents, Si2–O6 breaks.", "unstable_mode_per_cm": "154i", "that_mode_mostly_changes": ["Si2–O6"], "free_energy_at_25_C_kJ_per_mol": {"ωB97M-V": 35.9, "PBE0-D3(BJ)": 43.1, "r²SCAN-D4": 34.3, "LC-ωPBE-D3(BJ)": 43.7, "CCSD(T)": 42.4, "ωB97M-V in C-PCM": 39.6}, "energy_without_thermal_terms_by_ωB97M-V_kJ_per_mol": -19.3, "centre": "Si2", "centre's_charge": 2.07, "centre's_neighbours": [{"atoms": "Si2–O6", "group": "OH(Si), which leaves", "length_ang": 2.237, "bond_order": 0.22, "charge": -0.87, "hydrogen_bonds_accepted": 0}, {"atoms": "Si2–F1", "group": "F", "length_ang": 1.599, "bond_order": 0.64, "charge": -0.57, "hydrogen_bonds_accepted": 0, "angle_from_the_leaving_atom": 80}, {"atoms": "Si2–F3", "group": "F", "length_ang": 1.625, "bond_order": 0.6, "charge": -0.6, "hydrogen_bonds_accepted": 0, "angle_from_the_leaving_atom": 175}, {"atoms": "Si2–O4", "group": "O(Si)", "length_ang": 1.602, "bond_order": 0.77, "charge": -1.02, "hydrogen_bonds_accepted": 0, "angle_from_the_leaving_atom": 85}, {"atoms": "Si2–F8", "group": "F", "length_ang": 1.603, "bond_order": 0.63, "charge": -0.57, "hydrogen_bonds_accepted": 0, "angle_from_the_leaving_atom": 80}]}, {"point": "the products' complex", "molecules": "Si₂H₃OF₃ + SiH₄O + H₂O", "free_energy_at_25_C_kJ_per_mol": {"ωB97M-V": 28.0, "PBE0-D3(BJ)": 35.1, "r²SCAN-D4": 26.1, "LC-ωPBE-D3(BJ)": 37.0, "CCSD(T)": 31.7, "ωB97M-V in C-PCM": 30.8}, "energy_without_thermal_terms_by_ωB97M-V_kJ_per_mol": -21.7, "centre": "Si2", "centre's_charge": 2.11, "centre's_neighbours": [{"atoms": "Si2–O6", "group": "OH(Si), which leaves", "length_ang": 2.67, "bond_order": 0.09, "charge": -0.89, "hydrogen_bonds_accepted": 0}, {"atoms": "Si2–F1", "group": "F", "length_ang": 1.589, "bond_order": 0.65, "charge": -0.56, "hydrogen_bonds_accepted": 0}, {"atoms": "Si2–F3", "group": "F", "length_ang": 1.587, "bond_order": 0.65, "charge": -0.57, "hydrogen_bonds_accepted": 0}, {"atoms": "Si2–O4", "group": "O(Si)", "length_ang": 1.584, "bond_order": 0.8, "charge": -1.01, "hydrogen_bonds_accepted": 0}, {"atoms": "Si2–F8", "group": "F", "length_ang": 1.599, "bond_order": 0.64, "charge": -0.58, "hydrogen_bonds_accepted": 0}]}], "barrier": {"at_25_C_kJ_per_mol": {"ωB97M-V": 49.6, "PBE0-D3(BJ)": 54.7, "r²SCAN-D4": 44.6, "LC-ωPBE-D3(BJ)": 53.6, "CCSD(T)": 58.6, "ωB97M-V in C-PCM": 63.9}, "range_over_the_methods_kJ_per_mol": 19.3, "that_range_as_percent_of_ωB97M-V's_barrier": 39, "by_ωB97M-V_it_runs": "from the separate reactants to saddle 2", "its_parts_by_ωB97M-V_kJ_per_mol": {"energy_in_a_vacuum": 8.7, "the_continuum": -15.6, "zero_point_energy": 7.6, "thermal_enthalpy": -2.4, "minus_T_times_entropy": 51.4}, "the_same_rise_by_the_structures'_B3LYP-D4_kJ_per_mol": 67.3}, "rates": [{"celsius": 25, "barrier_by_ωB97M-V_kJ_per_mol": 49.6, "log10_of_the_rate_per_second_with_1_mol_per_L_of_etchant": {"ωB97M-V": 4.1, "PBE0-D3(BJ)": 3.2, "r²SCAN-D4": 5.0, "LC-ωPBE-D3(BJ)": 3.4, "CCSD(T)": 2.5, "ωB97M-V in C-PCM": 1.6}, "log10_of_the_dilute_rate_constant_from_the_separate_reactants_by_ωB97M-V_L_per_mol_s": 4.1}, {"celsius": 80, "barrier_by_ωB97M-V_kJ_per_mol": 59.0, "log10_of_the_rate_per_second_with_1_mol_per_L_of_etchant": {"ωB97M-V": 4.1, "PBE0-D3(BJ)": 3.4, "r²SCAN-D4": 4.9, "LC-ωPBE-D3(BJ)": 3.6, "CCSD(T)": 2.8, "ωB97M-V in C-PCM": 2.0}}], "net_reaction": {"about": "That bond's reaction with the neutral reagent, between separate molecules in the continuum with no explicit water, each at 1 mol/L but for water, which is pure. Against eight measured equilibria, ωB97M-V's net reactions are 28 kJ/mol (109%) too favourable for the four in which HF replaces a borate's OH, and 6 (47%) off on average for the rest. Against the NBS tables (Wagman et al., J. Phys. Chem. Ref. Data 11, Suppl. 2, 1982), ωB97M-V in SMD hydrates a lone HF 14 kJ/mol (43%) too weakly, and a water 4 kJ/mol (16%) too strongly, which by itself makes the side with HF too high.", "smiles": "F + F[Si](F)(O[SiH3])O[SiH3] >> F[Si](F)(F)O[SiH3] + O[SiH3]", "free_energy_at_25_C_kJ_per_mol": {"ωB97M-V": -13.7, "PBE0-D3(BJ)": -11.6, "r²SCAN-D4": -17.3, "LC-ωPBE-D3(BJ)": -9.1, "CCSD(T)": -13.4, "ωB97M-V in C-PCM": -10.6}, "energy_without_thermal_terms_by_ωB97M-V_kJ_per_mol": -11.5}, "other_saddles_or_held_points": {"about": "These are the structures' own B3LYP-D4 energies, with no thermal terms, above the reactants' complex. None is on the paths above.", "list": [{"between": ["intermediate 1", "an adduct"], "is_a_saddle": true, "energy_kJ_per_mol": 39.0, "changing_bonds_ang": ["O–H 2.13"]}]}, "starts_in_the_search": 11918, "series": ["Si–OSiH₃, with F or OSiH₃ on the centre, in which what changes is the number of OSiH₃ groups on the centre", "Si(OSiH₃)–OSiH₃, with OH or F on the centre, in which what changes is the number of F groups on the centre", "Si(OSiH₃)F₂–OSiH₃ with each etchant"], "structures_ang": {"the separate cluster": ["F 0.261 2.665 0.626", "Si -0.542 1.388 0.104", "F -1.991 1.951 -0.260", "O 0.155 0.840 -1.214", "Si 0.895 -0.224 -2.245", "O -0.681 0.331 1.283", "Si -0.407 -1.057 2.145", "H 0.279 -0.064 -3.579", "H 0.693 -1.600 -1.737", "H 2.336 0.105 -2.293", "H 0.588 -1.880 1.422", "H 0.105 -0.674 3.479", "H -1.691 -1.781 2.269"], "the reactants' complex": ["F -0.507 1.985 -0.882", "Si 0.896 1.285 -0.571", "F 1.961 2.239 -1.286", "O 1.202 1.306 0.990", "Si 0.946 0.838 2.560", "O 0.963 -0.139 -1.280", "Si 0.820 -1.791 -1.283", "F -1.248 -0.502 0.794", "O -2.847 -0.117 -1.036", "H 1.026 -0.634 2.662", "H -0.370 1.333 3.016", "H 2.025 1.460 3.359", "H 1.143 -2.322 0.059", "H 1.789 -2.300 -2.280", "H -0.555 -2.159 -1.682", "H -1.903 -0.352 0.061", "H -2.581 0.694 -1.501", "H -2.761 -0.824 -1.698"], "saddle 1": ["F -1.865 1.837 -1.710", "Si -0.762 0.970 -0.848", "F -0.064 2.271 -0.188", "O -0.024 0.270 -2.113", "Si 1.201 -0.793 -2.444", "O -1.823 0.151 0.068", "Si -1.860 -1.021 1.236", "F 0.668 0.003 0.254", "O 1.617 0.803 2.262", "H 2.510 -0.237 -2.031", "H 0.964 -2.095 -1.781", "H 1.193 -0.982 -3.913", "H -1.233 -2.269 0.747", "H -3.291 -1.267 1.530", "H -1.179 -0.557 2.467", "H 1.162 0.448 1.301", "H 0.954 0.717 2.974", "H 1.833 1.752 2.192"], "intermediate 1": ["F -0.903 -1.575 -0.468", "Si -1.032 -0.070 0.343", "F -2.162 -0.727 1.322", "O -1.492 0.710 -1.033", "Si -1.674 0.306 -2.624", "O 0.617 -0.206 0.755", "Si 1.702 -1.429 0.326", "F -1.100 1.360 1.243", "O 1.464 1.720 2.059", "H -2.736 -0.713 -2.798", "H -0.401 -0.202 -3.188", "H -2.065 1.545 -3.336", "H 2.978 -0.995 0.939", "H 1.846 -1.504 -1.141", "H 1.283 -2.723 0.901", "H 0.657 2.215 2.309", "H 1.895 1.429 2.886", "H 1.124 0.859 1.505"], "saddle 2": ["F -2.740 -1.292 0.888", "Si -1.341 -0.680 0.269", "F -1.984 -0.845 -1.254", "O -0.234 -1.868 0.316", "Si 1.212 -2.263 1.004", "O -0.447 0.714 -0.486", "Si -0.202 1.003 -2.162", "F -1.111 0.155 1.680", "O 0.849 2.193 1.062", "H 1.037 -2.490 2.459", "H 1.690 -3.503 0.354", "H 2.186 -1.166 0.788", "H -1.463 1.460 -2.770", "H 0.813 2.076 -2.167", "H 0.316 -0.231 -2.780", "H 0.960 3.094 0.715", "H 0.077 1.349 0.178", "H 0.381 2.297 1.907"], "intermediate 2": ["F 0.366 2.153 0.679", "Si 0.671 1.039 -0.455", "F 0.984 2.195 -1.614", "O -0.529 0.315 -1.298", "Si -1.342 0.497 -2.732", "O 0.330 -0.261 0.854", "Si -0.853 -1.483 0.764", "F 2.198 0.498 -0.482", "O 1.819 -0.072 2.893", "H -2.032 1.807 -2.760", "H -0.398 0.395 -3.869", "H -2.332 -0.601 -2.792", "H -0.569 -2.374 -0.376", "H -2.195 -0.879 0.680", "H -0.690 -2.209 2.042", "H 2.338 -0.878 3.053", "H 1.314 0.071 3.710", "H 0.922 -0.215 1.704"], "saddle 3": ["F -1.808 -1.633 0.450", "Si -0.283 -1.755 0.912", "F -0.328 -3.311 1.378", "O 0.863 -1.817 -0.206", "Si 1.774 -0.936 -1.282", "O -0.349 0.427 0.422", "Si 0.155 1.700 1.387", "F 0.061 -1.127 2.347", "O -1.904 0.906 -1.615", "H 2.693 -1.901 -1.922", "H 2.545 0.100 -0.563", "H 0.896 -0.319 -2.300", "H 1.532 1.408 1.836", "H 0.121 2.928 0.559", "H -0.743 1.853 2.554", "H -0.959 0.636 -0.356", "H -2.755 1.299 -1.363", "H -1.511 1.540 -2.237"], "the products' complex": ["F -0.404 -0.102 -2.569", "Si -0.062 1.230 -1.774", "F -1.340 1.753 -0.991", "O 1.302 1.239 -0.969", "Si 2.181 0.650 0.321", "O -0.473 -0.609 0.118", "Si -0.627 -2.228 -0.184", "F 0.103 2.306 -2.946", "O -1.815 0.524 2.128", "H 2.436 -0.793 0.150", "H 1.484 0.941 1.590", "H 3.461 1.391 0.275", "H -0.565 -2.997 1.085", "H 0.498 -2.614 -1.063", "H -1.913 -2.532 -0.863", "H -2.025 1.442 1.891", "H -0.974 -0.201 0.877", "H -1.267 0.598 2.926"]}, "run_times": ["search by a learned potential (OrbMol-v2) plus a model of solvation, 2 runs (13 to 18 atoms): 125 to 1,439 s each on 16 vCPUs (AMD EPYC).", "convergence of saddles, with the descents to their ends, by B3LYP-D4 in C-PCM water, in PySCF, 4 runs (18 atoms): 316 to 599 s each on 8 vCPUs (AMD EPYC, Intel Xeon).", "relaxation of the lowest candidates by B3LYP-D4 in C-PCM water, in PySCF, 5 runs (18 atoms): 164 to 381 s each on 8 vCPUs (AMD EPYC, Intel Xeon).", "vibrations by B3LYP-D4 in C-PCM water, in PySCF, 8 runs (13 to 18 atoms): 110 to 568 s each on 16 vCPUs (AMD EPYC, Intel Xeon).", "def2-TZVPD single points in PySCF, in four functionals in SMD water, and in ωB97M-V also in C-PCM and a vacuum, 13 runs (2 to 18 atoms): 11 to 408 s each on 4 vCPUs (AMD EPYC, Intel Xeon).", "relaxation of the lowest candidates by B3LYP-D4 in C-PCM water, in PySCF, 5 runs (2 to 13 atoms): 12 to 272 s each on 4 vCPUs (AMD EPYC).", "search by a learned potential (OrbMol-v2) plus a model of solvation, 4 runs (2 to 9 atoms): 11 to 243 s each on 4 vCPUs (AMD EPYC).", "vibrations by B3LYP-D4 in C-PCM water, in PySCF, 4 runs (2 to 9 atoms): 7 to 130 s each on 4 vCPUs (AMD EPYC)."]}